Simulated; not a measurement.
{"formula": "Ag12SnTe7", "space_group": "R-3", "property": "Bader charges", "method": {"name": "r²SCAN+rVV10, with Bader's analysis of the density", "program": "our DFT code", "known_error": "In our tests on over 100 crystals, our DFT code's and VASP's mean charges of an element differed by 0.01 e in the median, and by about 0.3 e at most, in perchlorates, where our DFT code's match a calculation with all the electrons."}, "notes": ["Sites are numbered by element in the order of the structure's list, and are given only where an element's atoms differ by 0.05 e or more.", "A Bader charge is not an oxidation state: in a salt it's usually smaller, and in an alloy it also counts how the atoms share the space.", "Our own script averages the atoms' charges, and gives any maximum of the density on a bond between two like atoms of a non-metal or metalloid to those atoms.", "The values leave out spin–orbit coupling.", "The remaining notes are on the crystal's structure and ground state.", "r²SCAN+rVV10 puts Cu's and Ag's filled d levels too high, so such a compound's gap is typically 0.6 to 1.1 eV too narrow, and can close."], "structure": {"cell": {"a": 12.752, "c": 10.32}, "sites": [["Ag", "18f", 0.0316, 0.2642, 0.262], ["Ag", "18f", 0.0916, 0.244, 0.5607], ["Sn", "3a", 0, 0, 0], ["Te", "3b", 0, 0, 0.5], ["Te", "18f", -0.0028, 0.7992, 0.1766]], "relaxed_in": "r²SCAN+rVV10", "starting_structure": "a calculated one from the Alexandria database"}, "values": {"mean_charges_e": {"Ag": 0.14, "Sn": 0.73, "Te": -0.35}, "charges_of_unlike_sites_e": {"Ag1": 0.17, "Ag2": 0.11}, "mean_basin_volumes_Å3": {"Ag": 19.8, "Sn": 25.0, "Te": 31.7}}, "ground_state": {"method": "r²SCAN+rVV10", "program": "our DFT code", "energy_above_hull_meV_per_atom": 80, "magnetic_order": "none"}, "run_times": {"this_property": ["Our DFT code, r²SCAN+rVV10 single point with Bader charges (20 atoms, 100 k-points): 27 s on 16 vCPUs (Intel Xeon)."]}}